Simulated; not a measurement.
{"formula": "Cu4ZnW5O20", "space_group": "P1", "property": "magnetic ground state among collinear orders", "method": {"name": "r²SCAN+U (U = 3 eV on Cu and 3 eV on W)", "program": "dft", "known_error": "It can choose the wrong order, or give one to a crystal that really has none, and on three antiferromagnets of divalent Cu in our tests, r²SCAN with a U made the strongest coupling 1.3 to 1.9 times the measured one. Its competing phases and elements may have used any of our builds. Put on one zero, their energies agreed within 0.13 meV per atom in nine of ten, but about one magnetic run in fifty ended in another state."}, "notes": ["The moments are spins alone, and a site's is that within a sphere whose radius is about 0.4 of its atom's shortest bond.", "A label such as Cu1 counts that element's sites, in the structure's order.", "The values with spin–orbit coupling rest on a further run, with no atom moved and the spins started along c. All the others leave it out.", "In our tests on ten oxides and oxychlorides of divalent Cu, the gap in r²SCAN with a U missed measured ones by 0.4 eV on average, and was from 1.0 too narrow to 0.4 too wide."], "caution": "Some of these results are doubtful; see the notes after them.", "values": {"magnetic_order": "antiferromagnetic", "kind_of_order_is_decided_in_this_method": true, "net_moment_μB_per_formula_unit": 0.0, "site_moments_μB": {"Cu1": [0.74, -0.74], "Cu2": [0.74, -0.74], "Cu3": [0.73, -0.73], "Cu4": [0.74, -0.74], "Cu5": [0.74, -0.74], "Cu6": [0.74, -0.74], "Cu7": [0.74, -0.74], "Cu8": [0.74, -0.74], "O1": [0.09, -0.09], "O2": [0.09, -0.09], "O3": [0.04, -0.04], "O5": [0.04, -0.04], "O6": [0.05, -0.05], "O8": [0.04, -0.04], "O9": [0.09, -0.09], "O10": [0.05, -0.05], "O13": [0.05, -0.05], "O14": [0.05, -0.05], "O16": [0.04, -0.04], "O17": [0.09, -0.09], "O18": [0.04, -0.04], "O21": [0.05, -0.05], "O22": [0.04, -0.04], "O24": [0.04, -0.04], "O25": [0.04, -0.04], "O26": [0.09, -0.09], "O27": [0.04, -0.04], "O30": [0.05, -0.05], "O32": [0.04, -0.04], "O33": [0.04, -0.04], "O34": [0.09, -0.09], "O35": [0.04, -0.04], "O38": [0.04, -0.04], "O40": [0.04, -0.04]}, "with_spin_orbit": {"sizes_of_spin_moments_μB": {"Cu": 0.74}}, "without_it_on_the_same_k_points": {"sizes_of_spin_moments_μB": {"Cu": 0.74}}, "list_of_orders": [{"order": "the ground state's order (spins opposed in none of the Cu3–Cu4 pairs at 2.99 Å, none of the Cu1–Cu2 pairs at 2.99 Å, all of the Cu1–Cu8 pairs at 3.13 Å and none of the Cu6–Cu8 pairs at 4.70 Å)", "energy_meV_per_magnetic_atom": -6.1}, {"order": "spins opposed in all of the Cu3–Cu4 pairs at 2.99 Å, all of the Cu1–Cu2 pairs at 2.99 Å, all of the Cu1–Cu8 pairs at 3.13 Å and none of the Cu6–Cu8 pairs at 4.70 Å", "energy_meV_per_magnetic_atom": -4.3}, {"order": "spins opposed in none of the Cu3–Cu4 pairs at 2.99 Å, all of the Cu1–Cu2 pairs at 2.99 Å, all of the Cu1–Cu8 pairs at 3.13 Å and none of the Cu6–Cu8 pairs at 4.70 Å", "energy_meV_per_magnetic_atom": -4.2}, {"order": "parallel spins", "energy_meV_per_magnetic_atom": 0}]}, "structure": {"cell": {"a": 4.705, "b": 7.507, "c": 19.111, "alpha": 88.14, "beta": 81.41, "gamma": 86.69}, "sites": [["Cu", "1a", 0, 0, 0], ["Cu", "1a", 0.0444, 0.6127, 0.9651], ["Cu", "1a", 0.2088, 0.6022, 0.7997], ["Cu", "1a", 0.2538, 0.2159, 0.7646], ["Cu", "1a", 0.4149, 0.2066, 0.5977], ["Cu", "1a", 0.599, 0.804, 0.3998], ["Cu", "1a", 0.7894, 0.399, 0.2013], ["Cu", "1a", 0.836, 0.0109, 0.1649], ["Zn", "1a", 0.4251, 0.8062, 0.5725], ["Zn", "1a", 0.6145, 0.4018, 0.3721], ["W", "1a", 0.0243, 0.5172, 0.4959], ["W", "1a", 0.0245, 0.0986, 0.4659], ["W", "1a", 0.2138, 0.1109, 0.2969], ["W", "1a", 0.2099, 0.6976, 0.2674], ["W", "1a", 0.4172, 0.7114, 0.099], ["W", "1a", 0.418, 0.3007, 0.0663], ["W", "1a", 0.6285, 0.3135, 0.8983], ["W", "1a", 0.6293, 0.9021, 0.8658], ["W", "1a", 0.8327, 0.9179, 0.6978], ["W", "1a", 0.8393, 0.502, 0.6644], ["O", "1a", 0.005, 0.1717, 0.2245], ["O", "1a", 0.0439, 0.4444, 0.7379], ["O", "1a", 0.0698, 0.0936, 0.6969], ["O", "1a", 0.0876, 0.748, 0.6497], ["O", "1a", 0.1079, 0.8022, 0.1729], ["O", "1a", 0.1431, 0.4127, 0.5901], ["O", "1a", 0.1714, 0.4709, 0.1113], ["O", "1a", 0.1844, 0.1231, 0.067], ["O", "1a", 0.2119, 0.7723, 0.0256], ["O", "1a", 0.2347, 0.0485, 0.5383], ["O", "1a", 0.2601, 0.6928, 0.494], ["O", "1a", 0.2766, 0.3457, 0.4491], ["O", "1a", 0.3185, 0.4052, 0.972], ["O", "1a", 0.3272, 0.0081, 0.3915], ["O", "1a", 0.3827, 0.0729, 0.9105], ["O", "1a", 0.3942, 0.7255, 0.8665], ["O", "1a", 0.4225, 0.3749, 0.8249], ["O", "1a", 0.4201, 0.6433, 0.339], ["O", "1a", 0.4483, 0.2876, 0.2941], ["O", "1a", 0.4575, 0.9385, 0.2522], ["O", "1a", 0.517, 0.6056, 0.1924], ["O", "1a", 0.5273, 0.0077, 0.7717], ["O", "1a", 0.5981, 0.6778, 0.7089], ["O", "1a", 0.5993, 0.3281, 0.6669], ["O", "1a", 0.6259, 0.9823, 0.6262], ["O", "1a", 0.6247, 0.2392, 0.1388], ["O", "1a", 0.653, 0.8881, 0.0971], ["O", "1a", 0.6625, 0.5402, 0.0533], ["O", "1a", 0.7281, 0.6057, 0.5717], ["O", "1a", 0.7285, 0.2085, 0.9915], ["O", "1a", 0.7867, 0.2779, 0.5097], ["O", "1a", 0.7815, 0.9249, 0.4713], ["O", "1a", 0.8142, 0.5805, 0.4252], ["O", "1a", 0.8337, 0.8408, 0.9389], ["O", "1a", 0.8636, 0.4908, 0.8966], ["O", "1a", 0.8735, 0.1423, 0.8526], ["O", "1a", 0.9142, 0.2007, 0.3728], ["O", "1a", 0.9381, 0.8108, 0.791], ["O", "1a", 0.9669, 0.872, 0.3118], ["O", "1a", 0.9713, 0.521, 0.2706]], "relaxed_in": "r²SCAN+U (U = 3 eV on Cu and 3 eV on W)", "starting_structure": "a calculated one from the Alexandria database"}, "ground_state": {"method": "r²SCAN+U", "program": "dft", "energy_above_hull_meV_per_atom": 2}, "notes_on_the_results": {"notes": ["By their coarse meshes of k-points, the list's energies can be several meV off.", "Spins are parallel out to 3.01 Å, and opposed in all of the Cu1–Cu8 pairs at 3.13 Å and in all of the Cu2–Cu3 pairs at 3.14 Å. The spins form alternating (011) layers, 1.3 to 1.5 Å apart.", "This is the lowest state found from 48 collinear starts. The list's distances and energies, per Cu, are from rougher runs with fewer k-points, on the structure relaxed from parallel spins. With the full k-points, and relaxed only where that promised a gain, this state lies 6.1 meV per Cu below parallel spins. Relaxing this order promised next to no gain, so its structure is the one to which the parallel start relaxed. The list leaves out further states, from −4.2 up.", "The electrons with a U may settle in several states, and this is the lowest that a search found in this cell."]}}